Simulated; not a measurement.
{"formula": "Mg5AgIn8", "space_group": "I-4", "property": "Bader charges", "method": {"name": "r²SCAN, with Bader's analysis of the density", "program": "our DFT code", "known_error": "In our tests on over 100 crystals, our DFT code's and VASP's mean charges of an element differed by 0.01 e in the median, and by about 0.3 e at most, in perchlorates, where our DFT code's match a calculation with all the electrons."}, "notes": ["Sites are numbered by element in the order of the structure's list, and are given only where an element's atoms differ by 0.05 e or more.", "A Bader charge is not an oxidation state: in a salt it's usually smaller, and in an alloy it also counts how the atoms share the space.", "Our own script averages the atoms' charges, and gives any maximum of the density on a bond between two like atoms of a non-metal or metalloid to those atoms.", "Electrons between the atoms, as in an electride, count as an atom's unless the density has a maximum there."], "values": {"mean_charges_e": {"Mg": 1.42, "Ag": -0.36, "In": -0.84}, "charges_of_unlike_sites_e": {"In1": -0.47, "In2": -1.22}, "mean_basin_volumes_Å3": {"Mg": 8.5, "Ag": 22.2, "In": 33.9}}, "structure": {"cell": {"a": 8.789, "c": 8.682}, "sites": [["Mg", "2a", 0, 0, 0], ["Mg", "8g", 0.1149, 0.3076, 0.6592], ["Ag", "2c", 0, 0.5, 0.25], ["In", "8g", 0.0625, 0.167, 0.324], ["In", "8g", 0.1144, 0.3236, 1.0006]], "relaxed_in": "r²SCAN", "starting_structure": "a calculated one from the Alexandria database"}, "ground_state": {"method": "r²SCAN", "program": "our DFT code", "energy_above_hull_meV_per_atom": 75, "magnetic_order": "none"}, "run_times": {"this_property": ["Our DFT code, r²SCAN single point with Bader charges (14 atoms, 256 k-points): 18 s on 16 vCPUs (AMD EPYC)."]}}